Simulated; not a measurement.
{"series": "Reduction of Ce(IV) with 3 × L, at a net charge of +1, to Ce(III), with no proton", "what_changes": "the ligand L", "about": "These values are gathered from the members' own records, and the series may have further members that aren't given here. A pair of members is compared in the methods that have both. The methods disagree on it if two put it in opposite orders, each by more than any stated margin, and it's otherwise too close to tell if one is within that margin. Signs are counted likewise. A percentage is null where the mean size is within the margin. Agreement between methods doesn't show that they're right.", "quantities": [{"quantity": "standard potential against the hydrogen electrode, in V, with 12 outer waters", "methods_and_checks": ["Single points in def2-TZVPD and SMD water, with any CCSD(T) in a local approximation (DLPNO) and near its basis limit, on B3LYP-D4's structures and vibrations of the lowest forms that a learned potential proposed, at 25 °C. Any CCSD(T) has ωB97M-V's outer waters. All methods share their arrangements, which scatter by about 6 kJ/mol a solute, so small differences between members may be chance. Against 76 potentials that were measured, or follow from measured constants, ωB97M-V's values with 12 outer waters were 0.20 V off on average (34% of their mean size), with a mean error of +0.12. The other methods' average misses were: PBE0-D3(BJ) 0.19, r²SCAN-D4 0.31, CCSD(T) 0.08 (on 12). Between like-charged cases that differ only in the ion or the ligand, the 104 changes were off by 35% of their measured mean size, and 96% of the 83 of 0.2 V or more had the right sign. Within one oxidation state, the 46 changes were off by 14% of their measured mean size, and 100% of the 35 of 0.2 V or more had the right sign. The check of ωB97M-V, whose marks were 0.3 V, 50% and 85%, was passed."], "members": [{"member": "fluoride", "note": "[CeF₃(H₂O)₅]⁺ + e⁻ ⇌ [CeF₃(H₂O)₄] + H₂O.", "ωB97M-V": 1.22, "PBE0-D3(BJ)": 1.43, "r²SCAN-D4": 0.37}, {"member": "peroxide", "note": "[Ce(HO₂)₃(H₂O)₄]⁺ + e⁻ ⇌ [Ce(HO₂)₃(H₂O)₃] + H₂O.", "ωB97M-V": 0.87, "PBE0-D3(BJ)": 0.97, "r²SCAN-D4": -0.09}], "agreement": {"margin": 0.05, "all methods": {"on_each_member's_sign": {"agree": 1, "disagree": 1}, "on_each_pair's_order": {"agree": 1, "disagree": 0}}, "PBE0-D3(BJ) against ωB97M-V": {"on_each_member's_sign": {"agree": 2, "disagree": 0}, "on_each_pair's_order": {"agree": 1, "disagree": 0}, "mean_difference": 0.155, "mean_absolute_difference_as_percent_of_the_mean_size": 14.8, "mean_absolute_difference_in_changes_between_members_as_percent_of_their_mean_size": 31.4}, "r²SCAN-D4 against ωB97M-V": {"on_each_member's_sign": {"agree": 1, "disagree": 1}, "on_each_pair's_order": {"agree": 1, "disagree": 0}, "mean_difference": -0.905, "mean_absolute_difference_as_percent_of_the_mean_size": 86.6, "mean_absolute_difference_in_changes_between_members_as_percent_of_their_mean_size": 31.4}}}, {"quantity": "standard potential against the hydrogen electrode, in V, with no outer waters", "methods_and_checks": ["Single points in def2-TZVPD and SMD water, with any CCSD(T) in a local approximation (DLPNO) and near its basis limit, on B3LYP-D4's structures and vibrations of the lowest forms that a learned potential proposed, at 25 °C. Each species' form was chosen by ωB97M-V, allowing for outer waters, and so needn't be its lowest without them, or in another method. Against 76 potentials that were measured, or follow from measured constants, ωB97M-V's values with no outer waters were 0.47 V off on average (83% of their mean size), with a mean error of +0.43. The other methods' average misses were: PBE0-D3(BJ) 0.36, r²SCAN-D4 0.27, LC-ωPBE-D3(BJ) 0.44, CCSD(T) 0.29 (on 12). Between like-charged cases that differ only in the ion or the ligand, the 104 changes were off by 29% of their measured mean size, and 99% of the 83 of 0.2 V or more had the right sign. Within one oxidation state, the 46 changes were off by 18% of their measured mean size, and 100% of the 35 of 0.2 V or more had the right sign. The check of ωB97M-V, whose marks were 0.3 V, 50% and 85%, was missed."], "members": [{"member": "fluoride", "note": "[CeF₃(H₂O)₅]⁺ + e⁻ ⇌ [CeF₃(H₂O)₄] + H₂O.", "ωB97M-V": 1.09, "PBE0-D3(BJ)": 1.03, "r²SCAN-D4": 0.07, "LC-ωPBE-D3(BJ)": 1.41}, {"member": "peroxide", "note": "[Ce(HO₂)₃(H₂O)₄]⁺ + e⁻ ⇌ [Ce(HO₂)₃(H₂O)₃] + H₂O.", "ωB97M-V": 0.65, "PBE0-D3(BJ)": 0.43, "r²SCAN-D4": -0.55, "LC-ωPBE-D3(BJ)": 0.86}], "agreement": {"margin": 0.05, "all methods": {"on_each_member's_sign": {"agree": 1, "disagree": 1}, "on_each_pair's_order": {"agree": 1, "disagree": 0}}, "PBE0-D3(BJ) against ωB97M-V": {"on_each_member's_sign": {"agree": 2, "disagree": 0}, "on_each_pair's_order": {"agree": 1, "disagree": 0}, "mean_difference": -0.14, "mean_absolute_difference_as_percent_of_the_mean_size": 16.1, "mean_absolute_difference_in_changes_between_members_as_percent_of_their_mean_size": 36.4}, "r²SCAN-D4 against ωB97M-V": {"on_each_member's_sign": {"agree": 1, "disagree": 1}, "on_each_pair's_order": {"agree": 1, "disagree": 0}, "mean_difference": -1.11, "mean_absolute_difference_as_percent_of_the_mean_size": 127.6, "mean_absolute_difference_in_changes_between_members_as_percent_of_their_mean_size": 40.9}, "LC-ωPBE-D3(BJ) against ωB97M-V": {"on_each_member's_sign": {"agree": 2, "disagree": 0}, "on_each_pair's_order": {"agree": 1, "disagree": 0}, "mean_difference": 0.265, "mean_absolute_difference_as_percent_of_the_mean_size": 30.5, "mean_absolute_difference_in_changes_between_members_as_percent_of_their_mean_size": 25.0}}}]}